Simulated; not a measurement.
{"formula": "Pb3S2Cl2", "space_group": "C2/m", "property": "orbital make-up of the electronic states", "method": {"name": "r²SCAN+rVV10, with Löwdin's projections of the states", "program": "our DFT code", "known_error": "In our tests on 61 crystals, our DFT code and VASP agreed within 0.05 eV on a centre and 1 point on a share nine times in ten, but another choice of orbitals often changes a share by 10 to 60% of itself, and typically moves a centre by 0.1 eV, or by 0.3 for an early metal's d and 0.7 for a metal's p."}, "notes": ["Our DFT code projects the states on free atoms' orbitals, made orthogonal by Löwdin's method, and our own script averages over energy, so counts and shares are approximate.", "A shell's centre is the mean energy of the middle 80% of its filled states, over all its element's atoms, and its marks are the means around their 10% and 90% points. Its count includes its share of the bonds, so a formally empty shell has one too.", "Energies are from the valence-band top, and states are counted down to −17 eV. A shell may have gaps between its marks, so its centre is a mean and needn't be a level. Weight in a distant band can pull a mark far out, and the centre too.", "The shares of the highest filled and the lowest empty state are means over any states that are degenerate with them. Those within 0.3 eV can differ, since a flatter band nearby can outweigh that state.", "The rest of the states lies in shells that aren't named, such as most elements' outer s, or in no orbital, as between the atoms.", "These states are calculated without spin–orbit coupling, which would split Pb 6p.", "The remaining notes are on the crystal's structure and ground state.", "Without spin–orbit coupling, the gap in r²SCAN+rVV10 of a compound of Pb, Bi or Po can be far wider than the real one, as it is in PbTe and Bi₂Te₃.", "With spin–orbit coupling a gap in r²SCAN+rVV10 is usually too narrow, so it needn't be nearer the real one than the gap without."], "values": {"filled_shells": {"Pb 6s": {"electrons_per_atom": 1.9, "centre_eV": -6.91, "lower_mark_eV": -9.3, "upper_mark_eV": -1.3}, "Pb 6p": {"electrons_per_atom": 1.4, "centre_eV": null, "lower_mark_eV": null, "upper_mark_eV": -1.1}, "S 3p": {"electrons_per_atom": 4.7, "centre_eV": -1.91, "lower_mark_eV": -5.2, "upper_mark_eV": -0.5}, "Cl 3p": {"electrons_per_atom": 5.5, "centre_eV": -3.17, "lower_mark_eV": -4.7, "upper_mark_eV": -1.9}}, "shares_within_0.3_eV_of_the_valence_band_top_percent": {"S 3p": 68, "Pb 6s": 17, "Cl 3p": 6, "Pb 6p": 6, "the rest": 2}, "shares_within_0.3_eV_of_the_conduction_band_bottom_percent": {"Pb 6p": 82, "S 3p": 2, "Pb 6s": 1, "Cl 3p": 1, "the rest": 13}, "shares_of_the_highest_filled_state_percent": {"S 3p": 66, "Pb 6s": 20, "Cl 3p": 10, "Pb 6p": 2, "the rest": 1}, "shares_of_the_lowest_empty_state_percent": {"Pb 6p": 85, "Pb 6s": 1, "S 3p": 1, "the rest": 14}}, "structure": {"cell": {"a": 13.223, "b": 4.172, "c": 8.412, "beta": 107.97}, "sites": [["Pb", "2a", 0, 0, 0], ["Pb", "4i", 0.2209, 0, 0.6888], ["S", "4i", 0.1486, 0, 0.3351], ["Cl", "4i", 0.3695, 0, 0.0739]], "relaxed_in": "r²SCAN+rVV10", "starting_structure": "a calculated one from the Alexandria database"}, "ground_state": {"method": "r²SCAN+rVV10", "program": "our DFT code", "energy_above_hull_meV_per_atom": 86, "magnetic_order": "none"}, "notes_on_the_results": {"notes": ["Part of Pb 6p lies far down, among the s bands, which pull its lower mark down to −13.1 eV, and can pull its centre too, which comes out at −4.02 eV, so neither is given as a value."]}, "run_times": {"this_property": ["Our DFT code, r²SCAN+rVV10 single point with density of states (7 atoms, 147 k-points, 1,372-point k-mesh for the density of states): 29 s on 16 vCPUs (Intel Xeon)."]}}